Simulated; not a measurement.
{"formula": "Ba2La2NiTe2O12", "space_group": "R-3", "property": "phonon spectrum", "method": {"name": "harmonic phonons by finite displacements in r²SCAN+U", "program": "The DFT code for the forces and phonopy 4.13 for the interpolation, with our own scripts for the force constants and sums", "known_error": "In our tests of r²SCAN on magnetic insulators, mostly with a U, the highest optical frequency at Γ, without any longitudinal shift, was typically 1% from the measured one and at worst 35% (17 crystals), and the entropy, which lacks the spins' part, up to 22% too low (4)."}, "notes": ["The force constants are from frozen waves at 8 distinct wavevectors, on a superlattice that is at least 11 Å across.", "Its magnetic state has less symmetry than its space group, as has any distortion that comes with it, which can split modes, and where it makes two kinds of one named point, the softer is listed.", "The LO–TO splitting is from Born charges and ε∞ found by perturbation theory with PBEsol+U, on the crystal as relaxed in PBEsol+U, with a U of 6.2 eV on Ni, so the longitudinal modes and the highest frequency are less sure than the rest.", "The optical frequencies at Γ are without the shift of the longitudinal modes.", "The sums over the modes are given whether or not the crystal survives to each temperature, and leave out anharmonicity, thermal expansion and the spins' part.", "An instability between the calculated wavevectors could be missed, as could a weak one to a uniform strain.", "The Debye temperature is that of a Debye spectrum with the same mean frequency, and can lie far from the usual one, which rests on the sound waves.", "The dispersion's lines are in the reciprocal axes of the conventional cell, and run from Γ up to the wave that doubles the primitive cell. A point with * is interpolated, which is least sure for the lowest branches, and can make a real mode imaginary. At ζ = 0 the longitudinal modes have their shift for that direction. The moments make some equivalent directions unlike. Each line is only one of those, and its indices don't say which.", "Wavevectors q are in the reciprocal axes of the conventional cell.", "The values leave out spin–orbit coupling.", "The remaining notes are on the crystal's structure and ground state.", "In our tests on oxides of divalent Mn or Ni, the gap in r²SCAN with a U was mostly too narrow, by up to 1.8 eV.", "r²SCAN+U can choose the wrong magnetic order, or give one to a crystal that really has none."], "structure": {"cell": {"a": 5.701, "c": 27.695}, "sites": [["Ba", "6c", 0, 0, 0.1361], ["La", "6c", 0, 0, 0.2896], ["Ni", "3a", 0, 0, 0], ["Te", "6c", 0, 0, 0.4147], ["O", "18f", -0.0033, 0.4607, 0.8846], ["O", "18f", 0.027, 0.5727, 0.296]], "relaxed_in": "r²SCAN+U (U = 2.4 eV on Ni)", "starting_structure": "a calculated one from the Open Quantum Materials Database"}, "values": {"has_imaginary_modes": false, "highest_frequency_cm-1": 727, "optical_frequencies_at_gamma_cm-1": [90, 90, 91, 94, 94, 99, 116, 116, 123, 144, 144, 147, 157, 157, 167, 178, 178, 178, 178, 203, 213, 231, 234, 235, 291, 291, 292, 292, 315, 328, 362, 368, 368, 380, 380, 399, 412, 412, 430, 431, 450, 473, 540, 540, 587, 587, 616, 651, 651, 658, 658, 704, 712, 720], "highest_longitudinal_frequency_at_gamma_cm-1": 726, "frequencies_at_zone_boundary_cm-1": {"q = (0, 0, 3/2)": [43, 43, 58, 58, 70, 90, 99, 106, 106, 119, 119, 126, 142, 142, 153, 158, 158, 176, 178, 178, 179, 179, 211, 212, 234, 235, 240, 272, 272, 310, 311, 315, 330, 369, 369, 382, 382, 398, 407, 407, 432, 432, 445, 459, 467, 540, 540, 586, 586, 655, 655, 655, 655, 674, 705, 721, 727], "q = (1/2, 0, 1/2)": [60, 70, 71, 76, 88, 91, 97, 99, 112, 112, 114, 119, 143, 147, 153, 170, 171, 176, 178, 181, 190, 207, 210, 225, 226, 244, 244, 286, 286, 290, 311, 326, 326, 360, 376, 381, 388, 391, 400, 424, 428, 438, 444, 495, 496, 545, 550, 584, 598, 625, 650, 655, 681, 690, 704, 710, 724], "q = (0, 1/2, 1)": [62, 69, 76, 84, 90, 93, 94, 100, 108, 109, 117, 120, 141, 144, 153, 170, 171, 177, 183, 184, 189, 203, 212, 221, 226, 242, 247, 264, 290, 308, 312, 321, 328, 369, 372, 378, 389, 393, 395, 425, 432, 436, 438, 496, 496, 544, 552, 587, 604, 620, 650, 657, 672, 705, 706, 707, 716]}, "dispersion_cm-1": {"(ζ, 0, 0)": {"ζ = 0": [0, 0, 0, 90, 90, 91, 94, 96, 99, 116, 116, 123, 144, 144, 147, 157, 166, 167, 178, 178, 178, 198, 203, 213, 231, 234, 258, 291, 291, 292, 292, 315, 328, 362, 368, 380, 380, 399, 409, 412, 430, 431, 450, 473, 477, 540, 540, 587, 591, 616, 651, 651, 658, 705, 712, 715, 720], "ζ = 3/4*": [50, 54, 67, 76, 86, 95, 101, 105, 110, 113, 116, 123, 143, 147, 150, 156, 159, 161, 175, 183, 191, 197, 214, 221, 232, 238, 244, 276, 277, 304, 316, 321, 324, 368, 371, 381, 385, 390, 404, 421, 425, 429, 453, 480, 488, 542, 546, 585, 601, 618, 654, 655, 672, 693, 703, 715, 723], "ζ = 3/2": [62, 69, 76, 84, 90, 93, 94, 100, 108, 109, 117, 120, 141, 144, 153, 170, 171, 177, 183, 184, 189, 203, 212, 221, 226, 242, 247, 264, 290, 308, 312, 321, 328, 369, 372, 378, 389, 393, 395, 425, 432, 436, 438, 496, 496, 544, 552, 587, 604, 620, 650, 657, 672, 705, 706, 707, 716]}, "(ζ, ζ, 0)": {"ζ = 0": [0, 0, 0, 90, 90, 91, 94, 96, 99, 116, 116, 123, 144, 144, 147, 157, 166, 167, 178, 178, 178, 198, 203, 213, 231, 234, 258, 291, 291, 292, 292, 315, 328, 362, 368, 380, 380, 399, 409, 412, 430, 431, 450, 473, 477, 540, 540, 587, 591, 616, 651, 651, 658, 705, 712, 715, 720], "ζ = 1/3*": [67, 68, 70, 84, 88, 91, 99, 99, 110, 111, 113, 120, 148, 153, 159, 161, 162, 180, 186, 191, 192, 201, 214, 218, 222, 244, 248, 275, 289, 302, 314, 326, 328, 363, 377, 385, 388, 388, 391, 424, 431, 437, 443, 496, 496, 545, 567, 567, 614, 617, 642, 656, 696, 703, 705, 706, 707], "ζ = 1/2": [62, 69, 76, 84, 90, 93, 94, 100, 108, 109, 117, 120, 141, 144, 153, 170, 171, 177, 183, 184, 189, 203, 212, 221, 226, 242, 247, 264, 290, 308, 312, 321, 328, 369, 372, 378, 389, 393, 395, 425, 432, 436, 438, 496, 496, 544, 552, 587, 604, 620, 650, 657, 672, 705, 706, 707, 716]}, "(0, 0, ζ)": {"ζ = 0": [0, 0, 0, 90, 90, 91, 94, 94, 116, 116, 123, 134, 144, 144, 155, 157, 157, 167, 178, 178, 178, 178, 203, 220, 234, 235, 239, 291, 291, 292, 292, 315, 330, 368, 368, 380, 380, 399, 412, 412, 430, 431, 439, 451, 473, 540, 540, 587, 587, 651, 651, 658, 658, 669, 705, 720, 726], "ζ = 3/4*": [25, 25, 43, 74, 74, 90, 103, 103, 117, 118, 118, 128, 143, 143, 153, 158, 158, 172, 177, 177, 179, 179, 205, 218, 234, 235, 239, 277, 278, 305, 305, 315, 330, 369, 369, 381, 381, 398, 410, 410, 431, 432, 442, 454, 471, 540, 540, 586, 586, 652, 652, 657, 657, 671, 705, 720, 726], "ζ = 3/2": [43, 43, 58, 58, 70, 90, 99, 106, 106, 119, 119, 126, 142, 142, 153, 158, 158, 176, 178, 178, 179, 179, 211, 212, 234, 235, 240, 272, 272, 310, 311, 315, 330, 369, 369, 382, 382, 398, 407, 407, 432, 432, 445, 459, 467, 540, 540, 586, 586, 655, 655, 655, 655, 674, 705, 721, 727]}}, "density_of_states": {"bin_width_cm-1": 40, "percent_of_modes": [0, 6, 13, 8, 10, 7, 4, 6, 3, 10, 6, 2, 3, 3, 2, 3, 5, 7, 1]}, "mean_frequency_cm-1": 324, "mean_frequency_by_element_cm-1": {"Ba": 101, "La": 132, "Ni": 207, "Te": 260, "O": 414}, "debye_temperature_of_the_mean_frequency_K": 622, "widest_gap_cm-1": 42, "branch_groups": [{"branches": 12, "range_cm-1": [0, 134], "kinetic_energy_percent": {"Ba": 45, "La": 32, "O": 12, "Te": 11}}, {"branches": 21, "range_cm-1": [141, 330], "kinetic_energy_percent": {"O": 60, "Te": 14, "Ni": 13}}, {"branches": 12, "range_cm-1": [359, 497], "kinetic_energy_percent": {"O": 88, "Te": 10}}, {"branches": 12, "range_cm-1": [539, 727], "kinetic_energy_percent": {"O": 94}}], "zero_point_energy_meV_per_atom": 60.3, "vibrational_free_energy_meV_per_atom": {"50 K": 60, "100 K": 58, "200 K": 46, "298 K": 27, "600 K": -69, "1000 K": -253}, "vibrational_entropy_J_per_K_mol_atoms": {"50 K": 1.9, "100 K": 6.5, "200 K": 15.3, "298 K": 22.5, "600 K": 37.8, "1000 K": 50.0}, "isochoric_heat_capacity_J_per_K_mol_atoms": {"50 K": 4.1, "100 K": 9.4, "200 K": 16.2, "298 K": 19.8, "600 K": 23.3, "1000 K": 24.3}, "isochoric_specific_heat_at_298_K_J_per_g_K": 0.355, "mean_on_site_force_constant_N_per_m": {"Ba": 101, "La": 178, "Ni": 163, "Te": 743, "O": 193}, "rms_displacement_along_one_axis_at_298_K_Å": {"Ba": 0.088, "La": 0.072, "Ni": 0.069, "Te": 0.058, "O": 0.09}, "rms_displacement_along_one_axis_at_0_K_Å": {"Ba": 0.037, "La": 0.033, "Ni": 0.039, "Te": 0.028, "O": 0.058}, "rms_displacement_by_axis_at_298_K_Å": {"Ba": {"c": 0.095, "perpendicular to c": 0.084}, "La": {"c": 0.071, "perpendicular to c": 0.072}, "Ni": {"c": 0.073, "perpendicular to c": 0.067}, "Te": {"c": 0.062, "perpendicular to c": 0.055}, "O": {"c": 0.094, "perpendicular to c": 0.088}}}, "ground_state": {"method": "r²SCAN+U", "program": "dft", "energy_above_hull_meV_per_atom": 0, "magnetic_order": "antiferromagnetic"}, "notes_on_the_results": {"notes": ["The zone's boundary is listed only where a wave doubles the cell. The softest mode there has 39% of its kinetic energy on La, 25% on Te and 21% on O, and moves the atoms mostly perpendicular to c.", "The forces are those of its calculated antiferromagnetic order at 0 K."]}, "run_times": {"this_property": ["r²SCAN+U single point, 271 runs (spin-polarised): from 18 s (38 atoms, 16 k-points) to 93 s (76 atoms, 2×2×2 k-mesh) on 16 vCPUs, summing to 3.0 h.", "PBEsol+U single point, 2 runs (38 atoms, spin-polarised): 14 s (16 k-points) and 36 s (80 k-points) on 16 vCPUs (AMD EPYC).", "PBEsol+U relaxation (38 atoms, 16 k-points, spin-polarised, 7 steps): 29 s on 16 vCPUs (AMD EPYC).", "PBEsol+U single point with band energies, 2 runs (38 atoms, 80 k-points, spin-polarised): 55 s (bands at 36 k-points) and 96 s (bands at 106 k-points) on 16 vCPUs (AMD EPYC).", "PBEsol+U DFPT permittivity and Born charges with their ground state (38 atoms, 16 k-points, 96-point k-mesh for the field's response in a reduced basis, spin-polarised): 8.5 min on 32 vCPUs (AMD EPYC).", "phonopy, phonon spectrum and thermal properties from given force constants (19 atoms): 8 s on 4 vCPUs (AMD EPYC).", "phonopy, phonon density of states from given force constants (19 atoms): 4 s on 4 vCPUs (AMD EPYC).", "phonopy, phonon dispersion from given force constants (19 atoms): 2 s on 4 vCPUs (AMD EPYC).", "Together these used 54 vCPU-hours."]}}